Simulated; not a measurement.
{"formula": "GeO2", "space_group": "P3_121", "property": "point defect", "of": {"defect": "As on Ge's site"}, "method": {"name": "HSE06 supercell at one k-point, with the atoms relaxed from where r²SCAN left them after a search in PBEsol, and corrected for its size, with r²SCAN's changes of energy in a larger supercell of 162 atoms", "program": "VASP 6.6.1, with our DFT code for the band gap and the permittivities, and pydefect 0.10.1 for the correction", "known_error": "Twenty donors' levels were 0.13 eV from measured ones on average, but the eight deeper than 0.1 eV were 0.3 off and the worst 1.2; those tests had no larger supercell and no relaxation in the hybrid."}, "notes": ["Charges from +1 to −1 were calculated, in a supercell of 72 atoms whose images lie 10.0 Å apart. There, at one mean-value k-point, away from Γ, VASP relaxed ten defect structures with PBEsol, and then, with r²SCAN, the best at each charge that the defect held. A relaxation stops, often at its first step in the second functional, once it is predicted to gain under 4 meV more in the first or 8 meV in the second, and that gain is counted. One that runs out of steps may have up to 50 meV left. The size correction (after Kumagai and Oba) uses a static permittivity of 5.9 to 6.0 by axis.", "Only the nearest neighbours are listed, so longer bonds may be left out.", "The remaining notes are on the crystal's structure and ground state.", "A real form can lie above another if it is made at high pressure or temperature. DFT can also misrank two forms, as r²SCAN puts rutile above anatase, and hcp Co above bcc.", "The gap in r²SCAN is typically 20 to 30% too narrow, by our tests."], "caution": "Some of these results are doubtful; see the notes after them.", "values": {"host_band_gap_eV": 5.59, "stable_charges": [1, -1], "transition_levels": [{"charges": "+1/-1", "above_valence_band_eV": 4.29, "below_conduction_band_eV": 1.31}]}, "structure": {"cell": {"a": 4.988, "c": 5.676}, "sites": [["Ge", "3a", 0.4511, 0, "1/3"], ["O", "6c", 0.093, 0.6969, 0.4233]], "relaxed_in": "r²SCAN", "starting_structure": "a measured one from the Crystallography Open Database"}, "ground_state": {"method": "r²SCAN", "program": "our DFT code", "energy_above_hull_meV_per_atom": 58, "magnetic_order": "none"}, "notes_on_the_results": {"notes": ["VASP then relaxed the perfect cell and three of the defect's structures in HSE06, on the same lattice. The perfect cell's atoms moved by up to 0.02 Å, which gained 0.11 eV, and the defect's structures were given the same moves beforehand. The valence-band top is the perfect cell's highest level, moved by r²SCAN's step from its k-point to the true top. The gap of 5.59 eV is HSE06's by our DFT code on r²SCAN's structure, plus the 0.13 eV by which relaxing widened it at the cell's k-point.", "With r²SCAN, VASP also relaxed the states that are stable or nearly so in a larger supercell, of 162 atoms whose images lie 14.3 Å apart, and corrected them likewise. That changed their energies by 0.00 eV at +1, −0.02 eV at 0 and +0.11 eV at −1. HSE06 wasn't run in that cell, and its energies at those charges are given the same changes.", "As the Fermi level rises through the gap, the defect's charge goes from +1 to −1. (+1/−1) lies 4.29 eV above the valence-band top and 1.31 eV below the conduction-band bottom. It takes more than one electron at once (negative U), and there the charge 0 lies 0.37 eV higher.", "Counting from the valence-band top, the study from r²SCAN's energies, in HSE06's gap of 5.46 eV on r²SCAN's structure, has (+1/−1) at 4.16 eV.", "At a charge of +1, it has 4 O at 1.69 Å, where Ge had 4 O at 1.74 Å. At a charge of −1, it has 3 O at 1.77 to 1.81 Å, where Ge had 4 O at 1.74 Å, and lies 0.3 Å off the site, and one O atom has moved 1.5 Å away from the defect's site.", "The defect's own relaxation in HSE06 gained 0.01 eV at +1, 0.04 eV at 0 and 0.03 eV at −1.", "The following capture's numbers are only for information, and aren't settled, since one of its two states isn't counted as stable. At a charge of −1 the defect can capture a hole from the valence-band top, which frees 3.91 eV. The atoms then rearrange, by 14.3 amu^½ Å in mass-weighted distance, and give 2.58 eV to phonons, so the emission peaks at 1.34 eV. Of that relaxation, 0.29 eV is the correction for the cell's size, mostly for the ions' polarisation beyond it. The motion and its forces are only those within the cell. An atom moves by 1.5 Å or more, so that distance is too long if a like site lies nearer. By the forces that set off that motion, the phonons' mean energy is 36 meV, and so the Huang–Rhys factor is 71. That makes the band 0.72 eV wide at half its height in the cold, and 0.92 eV at 300 K. The two states' parabolas cross 0.17 eV up, which is the classical barrier to capture without light. Any error in HSE06's gap passes into these energies. This capture is at the level (0/−1), 3.91 eV above the valence-band top and 1.68 eV below the conduction-band bottom. That isn't among the levels above, since the state at a charge of 0 misses being stable by 0.37 eV where it comes nearest. In that state, with one unpaired electron and 84% of the atoms' spin on two O and one As, it has 4 O at 1.74 to 1.88 Å, where Ge had 4 O at 1.74 Å, and lies 0.3 Å off the site.", "HSE06 often makes so wide a gap too narrow, by a few tenths of an eV or, in the widest, by over 2 eV, so levels may lie further from one edge or both than is given, and one just inside the true gap may be missed.", "The remaining notes are on the crystal's structure and ground state.", "The crystal lies 58 meV per atom above another structure of this formula, one from the Materials Project in space group P4_2/mnm."]}, "run_times": {"this_property": ["Our DFT code, r²SCAN single point (9 atoms, 100 k-points): 4 s on 4 vCPUs (AMD EPYC).", "Our DFT code, HSE06 single point with band energies (9 atoms, 4×4×4 k-mesh, bands at 3 k-points): 20 s on 16 vCPUs (AMD EPYC).", "Our DFT code, r²SCAN single point with band energies (9 atoms, 144 k-points, bands at 4 k-points): 5 s on 4 vCPUs (AMD EPYC).", "Our DFT code, r²SCAN DFPT Γ-point phonons, permittivity and Born charges with their ground state (9 atoms, 100 k-points, 100-point k-mesh for the density and further k-points of its own for the field's response): 9 s on 16 vCPUs (AMD EPYC).", "pydefect, finite-size charge corrections, 14 runs: 2 to 3 s each on 4 vCPUs, summing to 31 s.", "Its runs, timed or not, include those on the perfect crystal, and the semilocal search for the defect's structures."]}}